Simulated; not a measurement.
{"material": "amorphous SiO₂/largely crystalline HfO₂ with an oxide layer of 75% Pm and 25% Mg", "family": "dipole layers between amorphous silica and largely crystalline hafnia", "design": {"dopant": "Pm", "codopant": "Mg", "share": 25}, "added_cations_1e14_per_cm2": {"Mg": 1.81, "Pm": 5.44}, "method": "Learned potentials made this structure. NEP89 quenched the two films, and PET-MAD relaxed them, and then, with every mass set to 25 u, melted the middle of the stack at 5000 K, held it at 3200 K for 4.5 ps, cooled it to 1400 K in 9 ps and then to 100 K, and relaxed it. r²SCAN in our DFT code at 500 eV (PAW, Γ point, dipole correction) then relaxed it for up to 12 steps, towards 0.12 eV/Å. Atoms tagged 0 stayed where the potentials put them, and those tagged 2 moved as one body. The undoped stacks' and crystalline oxides' values were calculated beforehand in our DFT code, with the same PAW files. A threshold shift is the vacuum step of a blank, which is the same stack with a layer of HfO₂, less this stack's. The learned potential is poor for open 4f shells, so it melted La in place of Pm, and only the DFT relaxation tells the two apart. There Pm is trivalent, with its 4f electrons held in the core, so their levels are left out of the gap.", "check_against_measurements": "This method missed its check: for six elements, differences between mean shifts were 0.32 V off, where 0.25 was allowed and predicting no change gives 0.44. That supports a large change's direction, and not its size. The other quantities are unchecked. No measured shift was compared for Pm.", "limits": "There is no silicon channel, gate metal or fixed charge, and the layer was put at the interface by hand. The potentials have no explicit long-range electrostatics. PET-MAD's energies favour large dipoles more than r²SCAN's do, so it probably exaggerates differences between layers. The slab's free faces can set its gap. The melt's height is fixed by an assumed volume for each oxide, which the added thickness mostly repeats.", "note": "This is one small glass. Its step scatters from glass to glass by 0.6 to 1.2 V, depending on the layer, so only the mean of many is a prediction. A state's shares are as our DFT code divides it among the atoms, and another division would give other shares.", "caution": "Some of these results are doubtful; see the notes after them.", "zero_of_the_shifts": "The blank only adds HfO₂ to HfO₂, which should shift nothing, yet its vacuum step lies 0.26 ± 0.05 V from that of the stack with no layer, for an unknown cause. So the zero of these shifts is unsure by about that much, and those from the blank were mostly more negative than the measured ones.", "threshold_shift_of_all_cells_V": {"mean": -0.619, "standard_error": 0.078, "cells": 128, "mean_from_the_stack_with_no_layer": -0.355}, "r2SCAN": {"vacuum_step_hafnia_less_silica_eV": -2.435, "slab_gap_eV": 3.563, "highest_filled_state_shares": {"O": 0.94, "Si": 0.01, "Hf": 0.01, "Mg": 0.02, "Pm": 0.03}, "lowest_empty_state_shares": {"O": 0.4, "Si": 0.0, "Hf": 0.6, "Mg": 0.0, "Pm": 0.0}, "threshold_shift_V": 0.606, "largest_force_left_eV_per_angstrom": 0.4, "dopants": {"Mg": {"effective_coordination_number": 4.6, "oxygen_bond_angstrom": 2.08, "share_of_its_oxygens_on_Si": 0.75, "share_of_its_oxygens_on_Hf": 0.38}, "Pm": {"effective_coordination_number": 4.71, "oxygen_bond_angstrom": 2.331, "share_of_its_oxygens_on_Si": 0.65, "share_of_its_oxygens_on_Hf": 0.26}}, "Si_O_Si_bridges": 41, "oxygens_on_one_Si": 14, "O_O_bonds": 0}, "structure_from_the_learned_potentials": {"cell_angstrom": [10.5, 10.5, 29.0], "elements": "O O Si O O Si O O O O Si Si O Si O O Si Si Si O Si O O O Si Si O O O O Si Si O O O O Si O O O O O Si O Si Si O Si O O O O Si O O O O O O O O Si O Si Si Si O O Si O O O O O Hf O O O O O O Hf Hf Hf Hf O Hf Hf O O O O O O O Hf O Hf O O O O O O Hf O Hf Hf O O Hf O Hf O O O O O Hf Hf Hf O O Hf O O O Hf O O O Hf Hf O O Hf O O O O Hf Hf O O Mg O Pm Pm O Pm O O O O O Mg O O Pm Pm O O Pm", "tags": "1001110011011110011100101001010001101000000101000011000101100111111101012112212121111221111122222121122112221122212211111111222211122122121122221111111111111111111", "positions_angstrom": [[0.003, 5.741, 10.929], [4.109, 6.675, 7.379], [1.584, 4.051, 7.902], [9.447, 0.951, 10.812], [7.112, 5.754, 11.121], [1.088, 4.599, 10.873], [2.352, 7.379, 5.626], [8.678, 5.124, 7.519], [3.751, 1.919, 10.233], [8.831, 3.311, 9.606], [1.629, 8.667, 6.346], [8.994, 2.845, 13.672], [3.009, 7.32, 12.855], [1.381, 9.131, 9.443], [3.432, 9.904, 12.433], [1.655, 8.47, 7.972], [7.398, 9.168, 8.435], [1.255, 0.98, 16.337], [9.162, 9.848, 10.709], [3.746, 2.663, 12.928], [3.836, 0.393, 6.204], [2.869, 3.189, 7.434], [0.59, 10.001, 16.346], [0.127, 3.354, 7.738], [3.59, 5.862, 12.341], [7.943, 5.652, 6.155], [7.91, 9.407, 5.335], [9.093, 9.072, 12.109], [6.96, 10.434, 7.515], [1.98, 8.362, 10.748], [5.672, 6.67, 7.799], [6.789, 10.482, 5.894], [5.194, 10.15, 5.654], [2.112, 0.076, 9.459], [5.873, 9.145, 12.743], [5.534, 3.272, 6.56], [2.282, 8.707, 12.321], [0.074, 8.82, 5.858], [6.182, 8.06, 8.494], [6.534, 6.389, 6.467], [7.602, 4.289, 5.283], [2.514, 9.981, 5.952], [3.943, 3.288, 6.205], [4.679, 9.984, 10.154], [9.007, 8.393, 6.061], [4.968, 10.029, 11.774], [3.984, 0.674, 7.809], [2.973, 6.073, 6.373], [8.116, 2.613, 7.186], [3.692, 1.853, 5.45], [0.4, 3.136, 11.288], [1.829, 4.366, 9.469], [9.042, 3.619, 8.034], [3.614, 4.779, 5.55], [7.008, 1.477, 5.25], [4.459, 6.016, 10.985], [8.846, 6.849, 5.508], [2.263, 4.893, 12.019], [8.374, 2.92, 12.143], [8.65, 8.45, 7.659], [5.913, 5.393, 8.767], [3.658, 0.543, 9.386], [10.31, 9.289, 9.705], [9.391, 2.555, 10.928], [4.571, 2.431, 11.552], [5.789, 5.195, 10.435], [1.116, 9.027, 13.336], [5.477, 3.66, 10.981], [7.038, 2.917, 6.02], [7.757, 9.622, 9.919], [1.665, 5.462, 7.124], [5.456, 1.098, 12.062], [0.447, 6.003, 23.744], [7.545, 6.328, 14.286], [2.58, 4.266, 19.668], [8.087, 7.744, 21.735], [5.367, 0.748, 21.93], [9.969, 1.526, 13.825], [8.131, 2.492, 23.69], [3.947, 9.457, 20.028], [0.442, 2.503, 23.749], [5.107, 9.337, 18.108], [2.55, 7.765, 19.611], [5.232, 6.014, 18.295], [10.498, 5.964, 18.519], [0.44, 9.505, 23.75], [6.839, 4.243, 23.317], [7.789, 7.764, 19.559], [9.176, 7.683, 18.069], [1.169, 7.58, 17.948], [6.718, 5.987, 19.81], [6.775, 2.301, 19.296], [8.087, 4.241, 21.732], [8.131, 9.489, 23.695], [5.366, 4.248, 21.927], [1.589, 7.754, 23.321], [0.116, 0.751, 21.933], [2.787, 0.808, 19.618], [2.837, 7.76, 21.734], [4.001, 2.546, 20.04], [1.182, 4.316, 18.141], [8.087, 0.74, 21.737], [5.366, 7.752, 21.929], [9.224, 2.52, 20.064], [5.124, 2.708, 18.095], [0.114, 7.753, 21.934], [4.251, 2.499, 22.216], [6.838, 7.744, 23.32], [0.113, 2.18, 16.317], [9.844, 4.223, 13.794], [1.587, 0.753, 23.324], [8.136, 5.988, 23.69], [9.502, 2.498, 22.218], [6.729, 9.738, 19.359], [5.69, 2.497, 23.744], [2.882, 9.505, 23.694], [3.814, 7.736, 18.021], [1.69, 1.211, 17.896], [7.788, 4.231, 19.528], [10.45, 9.307, 18.189], [0.061, 2.635, 18.423], [9.209, 4.277, 18.118], [6.427, 7.716, 18.003], [8.032, 0.734, 19.657], [2.838, 4.251, 21.731], [2.888, 6.003, 23.685], [2.885, 2.506, 23.693], [9.504, 5.997, 22.218], [1.45, 9.595, 19.516], [9.268, 0.723, 18.045], [3.959, 6.059, 20.037], [9.5, 9.5, 22.222], [6.836, 0.743, 23.321], [5.056, 6.126, 16.251], [5.694, 5.997, 23.741], [4.254, 6.0, 22.212], [9.207, 6.012, 20.074], [0.116, 4.248, 21.933], [1.452, 2.497, 19.935], [9.23, 9.442, 20.031], [1.592, 4.251, 23.319], [4.25, 9.501, 22.22], [5.689, 9.496, 23.748], [2.837, 0.757, 21.738], [8.922, 1.16, 15.748], [8.492, 9.886, 15.054], [6.872, 8.434, 14.809], [8.846, 6.367, 12.315], [7.847, 2.648, 14.813], [3.017, 6.891, 15.475], [5.157, 9.591, 16.111], [1.841, 5.204, 15.367], [4.326, 5.384, 13.682], [6.454, 4.361, 17.896], [3.892, 4.311, 18.131], [9.954, 9.993, 13.663], [5.203, 2.513, 16.116], [2.368, 1.294, 15.24], [4.563, 0.945, 14.622], [6.219, 4.593, 14.992], [4.316, 0.766, 18.193], [1.413, 6.035, 19.967], [1.55, 3.443, 14.085]]}, "structure_after_r2SCAN": {"cell_angstrom": [10.5, 10.5, 29.0], "elements": "O O Si O O Si O O O O Si Si O Si O O Si Si Si O Si O O O Si Si O O O O Si Si O O O O Si O O O O O Si O Si Si O Si O O O O Si O O O O O O O O Si O Si Si Si O O Si O O O O O Hf O O O O O O Hf Hf Hf Hf O Hf Hf O O O O O O O Hf O Hf O O O O O O Hf O Hf Hf O O Hf O Hf O O O O O Hf Hf Hf O O Hf O O O Hf O O O Hf Hf O O Hf O O O O Hf Hf O O Mg O Pm Pm O Pm O O O O O Mg O O Pm Pm O O Pm", "tags": "1001110011011110011100101001010001101000000101000011000101100111111101012112212121111221111122222121122112221122212211111111222211122122121122221111111111111111111", "positions_angstrom": [[-0.168, 5.876, 10.762], [4.109, 6.675, 7.379], [1.584, 4.051, 7.902], [9.496, 1.021, 10.804], [7.011, 5.85, 11.197], [0.959, 4.785, 10.763], [2.352, 7.379, 5.626], [8.678, 5.124, 7.519], [3.679, 2.038, 10.049], [8.805, 3.331, 9.579], [1.629, 8.667, 6.346], [8.87, 3.169, 13.508], [3.174, 7.509, 12.796], [1.354, 9.175, 9.413], [3.375, 10.099, 12.413], [1.655, 8.47, 7.972], [7.398, 9.168, 8.435], [0.956, 1.624, 15.84], [9.188, 9.924, 10.682], [3.414, 2.871, 12.605], [3.836, 0.393, 6.204], [2.869, 3.189, 7.434], [0.286, 10.649, 15.735], [0.127, 3.354, 7.738], [3.558, 6.007, 12.192], [7.943, 5.652, 6.155], [7.91, 9.407, 5.335], [9.215, 9.155, 12.099], [6.96, 10.434, 7.515], [1.906, 8.468, 10.788], [5.672, 6.67, 7.799], [6.789, 10.482, 5.894], [5.194, 10.15, 5.654], [2.063, 0.125, 9.427], [5.87, 9.338, 12.629], [5.534, 3.272, 6.56], [2.302, 8.843, 12.315], [0.074, 8.82, 5.858], [6.182, 8.06, 8.494], [6.534, 6.389, 6.467], [7.602, 4.289, 5.283], [2.514, 9.981, 5.952], [3.943, 3.288, 6.205], [4.634, 10.09, 10.141], [9.007, 8.393, 6.061], [4.914, 10.211, 11.74], [3.984, 0.674, 7.809], [2.973, 6.073, 6.373], [8.116, 2.613, 7.186], [3.692, 1.853, 5.45], [0.35, 3.308, 11.279], [1.804, 4.438, 9.456], [9.042, 3.619, 8.034], [3.614, 4.779, 5.55], [7.008, 1.477, 5.25], [4.382, 6.142, 10.813], [8.846, 6.849, 5.508], [2.097, 5.247, 11.906], [8.268, 3.009, 12.006], [8.65, 8.45, 7.659], [5.913, 5.393, 8.767], [3.602, 0.597, 9.343], [10.287, 9.355, 9.639], [9.381, 2.627, 10.902], [4.401, 2.606, 11.372], [5.749, 5.29, 10.408], [1.245, 9.026, 13.523], [5.413, 3.76, 10.891], [7.038, 2.917, 6.02], [7.774, 9.644, 9.921], [1.665, 5.462, 7.124], [5.29, 1.317, 12.015], [0.177, 6.703, 23.187], [7.535, 6.745, 14.173], [2.345, 4.97, 19.108], [7.817, 8.444, 21.178], [5.096, 1.449, 21.373], [9.798, 1.81, 13.735], [7.861, 3.192, 23.133], [3.689, 10.136, 19.495], [0.171, 3.203, 23.192], [4.85, 10.03, 17.604], [2.296, 8.437, 19.065], [4.995, 6.71, 17.7], [10.251, 6.658, 17.936], [0.17, 10.206, 23.193], [6.569, 4.944, 22.76], [7.555, 8.462, 19.007], [8.961, 8.385, 17.56], [0.956, 8.268, 17.316], [6.476, 6.686, 19.231], [6.527, 3.002, 18.766], [7.817, 4.941, 21.175], [7.861, 10.189, 23.138], [5.096, 4.949, 21.37], [1.319, 8.454, 22.764], [-0.154, 1.451, 21.376], [2.506, 1.473, 19.081], [2.567, 8.46, 21.177], [3.739, 3.241, 19.502], [0.938, 5.0, 17.631], [7.817, 1.44, 21.18], [5.096, 8.452, 21.372], [8.968, 3.205, 19.52], [4.872, 3.381, 17.597], [-0.156, 8.453, 21.377], [3.981, 3.199, 21.659], [6.567, 8.444, 22.763], [-0.033, 2.934, 15.878], [9.682, 4.58, 13.505], [1.317, 1.454, 22.767], [7.866, 6.688, 23.133], [9.232, 3.198, 21.662], [6.475, 10.44, 18.829], [5.42, 3.197, 23.187], [2.612, 10.205, 23.138], [3.566, 8.418, 17.478], [1.262, 1.651, 17.458], [7.544, 4.937, 18.966], [10.224, 10.008, 17.651], [-0.183, 3.339, 17.897], [8.962, 4.979, 17.577], [6.205, 8.428, 17.45], [7.772, 1.429, 19.107], [2.568, 4.952, 21.174], [2.617, 6.704, 23.128], [2.615, 3.207, 23.136], [9.234, 6.698, 21.661], [1.178, 10.196, 19.055], [8.974, 1.383, 17.48], [3.708, 6.747, 19.489], [9.23, 10.2, 21.664], [6.566, 1.444, 22.764], [4.869, 6.896, 15.693], [5.424, 6.697, 23.184], [3.984, 6.7, 21.656], [8.96, 6.702, 19.518], [-0.154, 4.948, 21.376], [1.227, 3.18, 19.372], [8.979, 10.155, 19.489], [1.322, 4.951, 22.762], [3.98, 10.201, 21.663], [5.419, 10.197, 23.191], [2.567, 1.458, 21.181], [8.598, 1.487, 15.436], [8.282, 10.148, 14.938], [6.63, 8.734, 14.69], [8.77, 6.592, 12.228], [7.678, 3.101, 14.617], [2.636, 7.612, 15.179], [4.929, 10.218, 15.649], [1.591, 5.846, 14.993], [4.314, 5.3, 13.392], [6.213, 5.044, 17.322], [3.654, 5.007, 17.57], [9.949, 10.138, 13.736], [5.017, 3.112, 15.675], [2.19, 1.936, 14.904], [4.31, 1.489, 14.315], [6.13, 5.09, 14.728], [4.006, 1.452, 17.668], [1.146, 6.747, 19.399], [1.412, 3.998, 13.847]]}, "notes_on_the_results": {"known_limit": "Where our DFT code holds a lanthanide's 4f shell in the core, it uses pslibrary's PAW files with an added f projector. That projector was set by agreement with VASP, so a repeat in VASP isn't wholly independent. "}, "run_times": ["melt and quench of 2 cells with the learned potential PET-MAD, 64 runs (163 atoms): 2,687 to 6,973 s each on 4 vCPUs (AMD EPYC, Intel Xeon).", "r²SCAN relaxation in our DFT code, 128 runs (163 atoms): 160 to 1,145 s each on 16 vCPUs (AMD EPYC, Intel Xeon).", "HSE06 single point in our DFT code, 4 runs (163 atoms): 549 to 961 s each on 16 vCPUs (AMD EPYC, Intel Xeon)."]}